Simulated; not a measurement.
{"formula": "LiPaAsO", "space_group": "P4/nmm", "property": "magnetic ground state among collinear orders", "method": {"name": "r²SCAN", "program": "dft", "known_error": "On compounds of Ce, Yb and the actinides in our tests, it told rightly whether a magnet has a net moment or is an antiferromagnet in 29 of 41, and gave moments to 30 of 43 that have no magnetic order. Its competing phases and elements may have used any of our builds. Put on one zero, their energies agreed within 0.13 meV per atom in nine of ten, but about one magnetic run in fifty ended in another state."}, "notes": ["The moments are spins alone, and a site's is that within a sphere whose radius is about 0.4 of its atom's shortest bond.", "The values with spin–orbit coupling rest on a further run, with no atom moved and the spins started along c. All the others leave it out.", "The polarisation is averaged over about 0.1 eV.", "Few compounds of Pa have been made, so a missing competing phase is likelier than usual.", "A partly filled 5f shell has several states in r²SCAN, and a calculation can end in one that is up to 0.1 eV per atom above the lowest, with another gap and another ranking of the magnetic orders. In our tests, r²SCAN's volumes for metals with moments on uranium, plutonium or americium ran from 6% too small to 15% too large.", "The fillings of the 5f orbitals in these states weren't compared, so some of the difference between them may not be a coupling of the spins.", "r²SCAN can give a metal moments that are too large, or that the real one lacks, and can choose the wrong order."], "caution": "Some of these results are doubtful; see the notes after them.", "structure": {"origin_choice": 2, "cell": {"a": 3.869, "c": 8.92}, "sites": [["Li", "2a", 0.75, 0.25, 0], ["Pa", "2c", 0.25, 0.25, 0.35], ["As", "2c", 0.25, 0.25, 0.8092], ["O", "2b", 0.75, 0.25, 0.5]], "relaxed_in": "r²SCAN", "starting_structure": "a calculated one from the Alexandria database"}, "values": {"magnetic_order": "ferromagnetic", "kind_of_order_is_decided_in_this_method": true, "net_moment_μB_per_formula_unit": 0.99, "magnetisation_T": 0.17, "site_moments_μB": {"Pa": 0.73, "As": -0.05, "O": -0.03}, "spin_polarisation_at_fermi_level_percent": 91, "with_spin_orbit": {"sizes_of_spin_moments_μB": {"Pa": 0.6}, "net_spin_moment_μB_per_formula_unit": 0.85}, "without_it_on_the_same_k_points": {"sizes_of_spin_moments_μB": {"Pa": 0.73}, "net_spin_moment_μB_per_formula_unit": 0.99}, "list_of_orders": [{"order": "parallel spins", "energy_meV_per_magnetic_atom": 0}, {"order": "spins opposed in all of the Pa–Pa pairs at 3.83 Å and none at 6.82 Å", "energy_meV_per_magnetic_atom": 35}, {"order": "spins opposed in none of the Pa–Pa pairs at 3.83 Å and all at 6.82 Å", "energy_meV_per_magnetic_atom": 38}, {"order": "spins opposed in 1/4 of the Pa–Pa pairs at 3.83 Å and 3/4 at 6.82 Å", "energy_meV_per_magnetic_atom": 39}]}, "ground_state": {"method": "r²SCAN", "program": "dft", "energy_above_hull_meV_per_atom": 0}, "notes_on_the_results": {"notes": ["By their coarse meshes of k-points, the list's energies can be several meV off.", "The moments on protactinium are the spins alone, without the orbital moment, which opposes the spin and is usually as large or larger. The real moments on protactinium, and their order, may be quite different, and in many such metals they vanish.", "This is the lowest state found from nine collinear starts. The list's distances and energies, per Pa, are from rougher runs with fewer k-points, on the structure relaxed from parallel spins. With the two compared states relaxed and with the full k-points, the best other state of short period lies 34 meV per Pa higher. An order that turns over less often, as with two layers up and two down, or unevenly, as with one spin in four, lies closer to parallel spins, at +28 meV per Pa with the full k-points, but isn't counted as the best other state. The list leaves out further states, from +50 up.", "It isn't a half-metal: the minority spin has a gap of 0.84 eV, but the Fermi level lies 0.05 eV above it. DFT can miss strong correlation in the 5f bands of protactinium, so the real states at the Fermi level may be quite different.", "Spin–orbit coupling takes the ground state's density of states at the Fermi level from 0.30 to 0.39 per eV per atom."]}}